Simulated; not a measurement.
{"formula": "Ba(NH3)2Br2", "space_group": "R-3m", "property": "electric field gradients and quadrupole couplings", "method": {"name": "r²SCAN+rVV10", "program": "dft", "known_error": "In our tests on 74 crystals, 83 quadrupole couplings of various elements lay typically 10% from the measured ones, and within 25% four times in five, though small ones can be far off."}, "notes": ["The gradients are for atoms at rest. Vzz is the tensor's principal value of largest size. A coupling is the size of eQVzz/h, for the isotope's tabulated quadrupole moment Q (Stone, IAEA, INDC(NDS)-0833, 2021).", "Our tests had no ²H, and no ¹⁴N in a molecule. Where water or a CH₃, NH₃ or NH₄ group turns, a measured coupling is an average, and can be far smaller.", "The remaining notes are on the crystal's structure and ground state.", "The gap in r²SCAN+rVV10 is typically 20 to 30% too narrow, by our tests."], "structure": {"cell": {"a": 5.489, "c": 17.933}, "sites": [["Ba", "3a", 0, 0, 0], ["N", "6c", 0, 0, 0.1641], ["H", "18h", 0.0985, 0.9015, 0.1866], ["Br", "6c", 0, 0, 0.3928]], "relaxed_in": "r²SCAN+rVV10", "starting_structure": "a calculated one from the Alexandria database"}, "values": {"sites": {"Ba": {"Vzz_1e21_V_per_m2": -8.4, "asymmetry": 0.0, "isotope": "137Ba", "quadrupole_coupling_size_MHz": 47.9, "highest_NQR_line_MHz": 24.0}, "N": {"Vzz_1e21_V_per_m2": -7.03, "asymmetry": 0.0, "isotope": "14N", "quadrupole_coupling_size_MHz": 3.47, "highest_NQR_line_MHz": 2.61}, "H": {"Vzz_1e21_V_per_m2": 3.49, "asymmetry": 0.12, "isotope": "2H", "quadrupole_coupling_size_MHz": 0.241, "highest_NQR_line_MHz": 0.188}, "Br": {"Vzz_1e21_V_per_m2": -4.07, "asymmetry": 0.0, "Vzz_axis": "along c", "isotope": "79Br", "quadrupole_coupling_size_MHz": 30.4, "highest_NQR_line_MHz": 15.2}}}, "ground_state": {"method": "r²SCAN+rVV10", "program": "dft", "energy_above_hull_meV_per_atom": 0, "magnetic_order": "none"}, "notes_on_the_results": {"notes": ["By Löwdin's projections, Br's p orbital along the axis of Vzz holds 1.88 electrons, and the two across it 1.82 each on average. These counts move charge from anions to cations, so they compare only between sites with like neighbours, and to about 0.03 electron. In our tests an imbalance of under 0.2 electron followed the gradient poorly."]}, "run_times": {"this_property": ["r²SCAN+rVV10 single point with electric field gradients (11 atoms, 245 k-points): 14 s on 4 vCPUs (Intel Xeon).", "r²SCAN+rVV10 single point (11 atoms, 245 k-points): 11 s on 4 vCPUs (Intel Xeon).", "Together these used 1.7 vCPU-minutes."]}}